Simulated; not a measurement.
{"formula": "Rb3PaNp3S8", "space_group": "R-3m", "property": "effective masses", "method": {"name": "r²SCAN+rVV10 without spin–orbit coupling or phonons, as the bare bands' conductivity masses, averaged over each edge's carriers at 300 K", "program": "The DFT code and BoltzTraP2 26.3.1"}, "notes": ["A carrier's mass is the harmonic mean over directions.", "The distance to the next band is the least at one k-point, among the states within 0.1 eV of the edge.", "A density-of-states mass is that of one band with both spins which would hold as many carriers.", "The moments are held in their order, which a real crystal may have lost at 300 K. Another order, even of nearly the same energy, can halve or double a heavy mass.", "Values are capped at 50 mₑ. A heavier mass is only rough, and the interpolation's noise can make it far too light.", "In reality an actinide's 5f bands are much changed by spin–orbit coupling and by correlation, which are left out, so the figures for any edge that is made of them are only a rough guide.", "Coordinates of k are in the reciprocal axes of the conventional cell.", "The remaining notes are on the crystal's structure and ground state.", "Few compounds of Pa have been made, so a missing competing phase is likelier than usual.", "A partly filled 5f shell has several states in r²SCAN, and a calculation can end in one that is up to 0.1 eV per atom above the lowest, with another gap and another ranking of the magnetic orders.", "The ground state's moments on protactinium and neptunium are the spins alone, without the orbital moments that spin–orbit coupling brings. The real moments on protactinium and neptunium, and their order, may be quite different, or they may vanish.", "r²SCAN puts the filled 5f levels of protactinium and neptunium too high and the empty ones too low, so the real gap may be much wider than r²SCAN's.", "r²SCAN+rVV10 can choose the wrong magnetic order, or give one to a crystal that really has none."], "caution": "Some of these results are doubtful; see the notes after them.", "structure": {"cell": {"a": 8.267, "c": 23.036}, "sites": [["Rb", "9d", 0.5, 0, 0.5], ["Pa", "3a", 0, 0, 0], ["Np", "9e", 0.5, 0, 0], ["S", "6c", 0, 0, 0.2684], ["S", "18h", 0.1627, 0.8373, 0.0636]], "relaxed_in": "r²SCAN+rVV10", "starting_structure": "a calculated one from the Alexandria database"}, "values": {"electron_mass_mₑ": 0.62, "electron_masses_by_direction_mₑ": {"in the ab plane": 0.54, "along c": 0.88}, "electron_density_of_states_mass_mₑ": 0.36, "effective_density_of_conduction_states_at_300_K_per_cm3": 5.3e+18, "conduction_bottom_at": "Γ", "distance_to_the_next_conduction_band_of_its_spin_eV": 0.17, "distance_to_the_conduction_bottom_of_the_other_spin_eV": 0.47, "hole_mass_mₑ": 18, "hole_masses_by_direction_mₑ": {"in the ab plane": 12, "along c": "over 50"}, "hole_density_of_states_mass_mₑ": 11, "effective_density_of_valence_states_at_300_K_per_cm3": 8.7e+20, "valence_top_at": "near k = (0.34, 0.32, 0.5)", "distance_to_the_next_valence_band_of_its_spin_eV": 0.32, "distance_to_the_valence_top_of_the_other_spin_eV": 2.59}, "ground_state": {"method": "r²SCAN+rVV10", "program": "dft", "energy_above_hull_meV_per_atom": 12, "magnetic_order": "ferromagnetic", "kind_of_order_is_decided_in_this_method": false}, "notes_on_the_results": {"notes": ["The valence band comes within 0.02 eV of its top at Γ too.", "Holes, whose edge lies at a point near k = (0.34, 0.32, 0.5): 12.5 mₑ in the ab plane and 110 along c, with a harmonic mean of 17.7. Their band comes within 0.02 eV of that edge at Γ, where the gap counts as direct. Their density-of-states mass, that of one band with both spins which would hold as many carriers as all their valleys do, is 10.7 mₑ. At the edge's own wavevector, the next band of its spin lies 0.77 eV lower. Among the states within 0.1 eV of the edge, that vertical distance falls to about 0.32 eV. The other spin's edge lies about 2.59 eV lower.", "The gap of these bands, 0.29 eV, is well under HSE06's, 1.41, so their edges may be other states than the real ones, or have other shapes.", "The remaining notes are on the crystal's structure and ground state.", "The magnetic order is undecided, since the lowest states are too close to rank with confidence.", "The gap depends on the order: in r²SCAN+rVV10 and on the same k-points, another state, with opposed spins and no net moment, has a gap that is 0.12 eV wider."], "on_the_method": {"known_error": "We have no test on magnets or on bands as narrow as its holes', whose masses depend strongly on the functional, and whose real carriers often hop as small polarons."}}, "run_times": {"this_property": ["r²SCAN+rVV10 single point with band energies, 6 runs (15 atoms, 98 k-points, spin-polarised): from 3.2 min (bands at 39 k-points) to 7.8 min (bands at 320 k-points) on 16 vCPUs (Intel Xeon), summing to 32 min.", "BoltzTraP2, band interpolation and Boltzmann transport (15 atoms, 7 bands, 145 irreducible k-points): 6 s on 4 vCPUs (Intel Xeon).", "Together these used 8.6 vCPU-hours."]}}